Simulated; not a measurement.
{"formula": "InAlN2", "space_group": "I-42d", "property": "point defect", "of": {"defect": "O on N's site"}, "method": {"name": "r²SCAN supercell at one k-point, searched from several starting structures in PBEsol, relaxed in VASP, given its energies by single points in our DFT code, corrected for its size, and set against HSE06's band edges", "program": "VASP 6.6.1 for the supercells' structures, with our DFT code for their energies, our DFT code for the band edges and the permittivity, and pydefect 0.10.1 for the correction", "known_error": "Twenty donors' levels were 0.15 eV from measured ones on average, but the seven deeper than 0.1 eV were 0.4 off and the worst 1.4; formation energies were 0.5 eV off for Schottky and Frenkel pairs, nearly all in halides, and a like calculation of neutral oxygen vacancies was 0.8 eV off. All those tests but the oxygen vacancies' had VASP's energies for the supercells, and not our DFT code's. The cells weren't relaxed again in our DFT code, which would usually change the energies only slightly."}, "notes": ["Charges from +1 to −1 were calculated, in a supercell of 80 atoms whose images lie 10.3 Å apart. There, at one mean-value k-point, away from Γ, VASP relaxed nine defect structures with PBEsol, and then, with r²SCAN, the best at each charge that the defect held. A relaxation stops, often at its first step in the second functional, once it is predicted to gain under 4 meV more in the first or 8 meV in the second, and that gain is counted. One that runs out of steps may have up to 50 meV left. The size correction (after Kumagai and Oba) uses a static permittivity of 10.1 to 10.4 by axis.", "The remaining notes are on the crystal's structure and ground state.", "The gap in r²SCAN is typically 20 to 30% too narrow, by our tests."], "caution": "Some of these results are doubtful; see the notes after them.", "structure": {"cell": {"a": 4.707, "c": 9.184}, "sites": [["In", "4a", 0, 0, 0], ["Al", "4b", 0, 0, 0.5], ["N", "8d", 0.2985, 0.25, 0.125]], "relaxed_in": "r²SCAN", "starting_structure": "a calculated one from the Alexandria database"}, "values": {"host_band_gap_eV": 2.54, "stable_charges": [1, 0], "further_charges_may_be_stable": true, "transition_levels": [{"charges": "+1/0", "above_valence_band_eV": 2.51, "below_conduction_band_eV": 0.03, "kind": "shallow donor"}], "formation_energy_with_fermi_level_at_valence_band_top_eV": {"+1": -1.51, "0": 1.0}, "formation_energy_with_fermi_level_in_mid_gap_eV": -0.24, "growth_for_these_energies": {"chemical_potentials_from_elements_at_0_K_eV": {"O": -3.47, "N": -0.2}, "in_equilibrium_with": ["the phases into which the crystal would decompose, in its place", "elemental In", "solid AlN from the Materials Project", "solid Al₂O₃ from the Materials Project"]}}, "ground_state": {"method": "r²SCAN", "program": "our DFT code", "energy_above_hull_meV_per_atom": 35, "magnetic_order": "none"}, "notes_on_the_results": {"notes": ["Aligned by the mean electrostatic potential, HSE06's valence-band top lies 0.59 eV below r²SCAN's, and its conduction-band bottom 0.11 eV above r²SCAN's, whose gap is 1.84 eV with the supercell's settings. Unless it is said below, a deep level stays put while those edges move, so its depth changes by that edge's shift.", "The formation energies and levels are from single points in our DFT code with r²SCAN, at the same k-point, on the structures that VASP relaxed: the perfect cell's and the defect's at a charge of +1. The elements' energies are our DFT code's too, as the chemical potentials are. The structures, the spins, the orbitals that decide which states count and the band masses are VASP's. So are r²SCAN's own gap and band edges above. Any other structure's energy is VASP's, plus the two codes' difference at the nearest of those charges.", "The level (+1/0) is shallow: no deeper state of its electron was found by a search that began in PBEsol, and a hydrogen-like model with a calculated band mass of 0.21 free-electron masses binds it by roughly 0.028 eV.", "At a charge of +1, it has 2 Al at 1.91 Å and 2 In at 2.26 Å, where N had 2 Al at 1.90 Å and 2 In at 2.16 Å.", "By these energies the crystal can't form from N₂ at 1000 K and 1 bar (−1.03 eV for N), so, of the growths that its competing phases allow, the one that needs the least of that gas is taken, whether or not it is the best. These energies put the crystal 35 meV per atom above its competing phases of other formulas, so it is taken as level with them, which narrows the chemical potentials' range or fixes them.", "At a charge of −1 the extra electrons spread widely from each of the search's usual starting structures that settled in PBEsol, whose conduction band lies too low. So four distorted starting structures were relaxed again at a k-point where that band lies 0.96 eV higher. The lowest structure that kept those electrons localised was relaxed in r²SCAN at the usual k-point, but gave no such state there. A DX centre isn't ruled out.", "With the Fermi level less than 1.51 eV above the valence-band top its energy is below zero, so it would form until it had pushed the Fermi level back.", "Only the nearest neighbours are listed, so longer bonds may be left out. HSE06 often makes so wide a gap too narrow, by a few tenths of an eV or, in the widest, by over 2 eV, so levels may lie further from one edge or both than is given, and one just inside the true gap may be missed. The edges' error also passes into the formation energies of charged states, and of those with a shallow or localised carrier.", "The remaining notes are on the crystal's structure and ground state.", "Another structure of this formula, one from the Materials Project in space group Pna2_1, lies 22 meV per atom below the crystal."]}, "run_times": {"this_property": ["Our DFT code, r²SCAN single point, 3 runs: from 5 s (8 atoms, 5×5×5 k-mesh) to 23 s (80 atoms, 1 k-point) on 4 vCPUs, summing to 50 s.", "Our DFT code, HSE06 single point (8 atoms, 5×5×5 k-mesh): 16 s on 16 vCPUs (AMD EPYC).", "Our DFT code, r²SCAN single point with band energies (8 atoms, 6×6×6 k-mesh, bands at 4 k-points): 7 s on 4 vCPUs (AMD EPYC).", "Our DFT code, r²SCAN DFPT Γ-point phonons, permittivity and Born charges with their ground state (8 atoms, 128 k-points, further k-points of its own for the field's response): 21 s on 16 vCPUs (AMD EPYC).", "pydefect, finite-size charge corrections, 9 runs: 2 s each on 4 vCPUs (AMD EPYC), summing to 18 s.", "Its runs, timed or not, include those on the perfect crystal, and any on an element, but not those behind its hull of competing phases."]}}